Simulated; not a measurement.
{"material": "amorphous Sb₃₄Te₆₆", "nominal_atomic_percent": {"Sb": 34.0, "Te": 66.0}, "how_its_cells_were_made": "A learned potential (a NEP) cooled 6 melts of about 100 atoms (starting temperature 1200 K) at 0.7 to 6.3 K/ps, under 0.3 GPa, and another, PET-MAD, annealed them. VASP, in r²SCAN+rVV10 without spin, then relaxed each glass's atoms and volume at 0 K. The melts were cooled under a load, which was chosen to bring six trial glasses near their measured densities. So fast a quench leaves more disorder than a real glass has, and the composition may really crystallise or unmix.", "cell": "Number 5 of 6. One cell's values scatter about the glass's.", "atoms_in_the_cell": {"Sb": 34, "Te": 66}, "structure": {"method": "A learned potential's quench, last relaxed in r²SCAN+rVV10 by our DFT code.", "cubic_cell_side_angstrom": 15.154, "positions_angstrom": {"Sb": [[14.36, 1.43, 7.69], [9.05, 6.34, 11.92], [0.43, 12.13, 12.26], [3.41, 9.62, 9.39], [0.12, 4.89, 13.98], [8.09, 6.19, 1.25], [5.51, 7.85, 13.68], [4.53, 8.83, 2.38], [2.42, 4.54, 9.68], [7.61, 1.33, 12.02], [12.1, 4.93, 1.52], [2.46, 12.27, 4.71], [5.5, 7.57, 9.62], [9.76, 7.12, 8.04], [5.79, 12.77, 11.45], [0.78, 8.0, 11.02], [3.84, 0.36, 1.51], [10.0, 4.38, 4.49], [10.38, 14.82, 3.65], [1.97, 8.34, 6.89], [4.6, 4.77, 1.54], [0.76, 3.3, 2.57], [5.15, 1.63, 8.66], [12.14, 12.61, 0.7], [3.47, 1.46, 12.58], [13.65, 12.72, 8.05], [4.02, 2.09, 5.05], [11.79, 10.42, 12.34], [0.18, 10.52, 2.99], [9.9, 10.8, 5.49], [5.22, 11.34, 7.93], [10.43, 3.01, 8.57], [10.77, 9.21, 2.04], [8.0, 13.86, 0.16]], "Te": [[5.67, 6.78, 4.11], [12.34, 2.74, 3.66], [2.27, 2.46, 7.29], [9.33, 3.57, 1.61], [13.43, 9.08, 5.48], [4.93, 3.56, 10.83], [11.79, 7.27, 3.99], [7.69, 8.84, 11.94], [2.85, 4.68, 3.92], [8.89, 14.04, 12.59], [8.54, 2.35, 5.95], [14.7, 14.65, 9.88], [11.64, 5.1, 7.04], [11.84, 1.23, 11.58], [0.04, 6.76, 8.58], [7.06, 9.03, 7.77], [8.01, 5.25, 9.48], [1.35, 8.01, 3.96], [7.79, 0.7, 9.3], [13.38, 9.71, 0.92], [2.73, 3.1, 0.15], [11.6, 0.85, 7.06], [7.71, 11.25, 3.72], [10.62, 0.04, 0.84], [1.86, 0.57, 3.61], [14.53, 14.41, 5.81], [9.99, 11.01, 10.2], [0.8, 9.84, 13.93], [11.29, 7.41, 10.4], [6.15, 2.04, 2.71], [8.42, 7.32, 4.19], [0.55, 10.91, 6.87], [12.85, 3.37, 10.12], [11.87, 9.65, 7.75], [2.15, 11.06, 0.93], [14.41, 14.37, 1.89], [8.86, 12.92, 7.07], [14.07, 10.6, 10.36], [13.84, 7.01, 12.73], [6.81, 9.19, 0.68], [5.32, 12.71, 14.21], [3.81, 14.63, 10.43], [14.9, 6.01, 1.48], [15.08, 0.46, 14.7], [11.81, 12.35, 3.97], [6.62, 5.22, 13.95], [12.88, 3.36, 14.44], [2.38, 14.26, 14.25], [5.36, 14.75, 6.25], [4.27, 10.19, 5.53], [4.52, 12.9, 2.69], [10.77, 13.55, 9.0], [10.47, 7.22, 15.14], [7.61, 14.04, 3.51], [3.0, 13.66, 7.19], [3.18, 7.13, 0.58], [9.85, 11.16, 14.72], [6.19, 3.86, 6.58], [4.04, 5.98, 7.64], [3.8, 10.75, 11.96], [6.56, 1.3, 15.15], [0.96, 2.3, 11.68], [2.86, 6.28, 11.95], [14.48, 3.66, 5.18], [12.88, 12.99, 13.04], [9.88, 2.85, 12.78]]}}, "density": {"method": "The volume that VASP's r²SCAN+rVV10 gave after the learned potential's quench.", "known_error": "It was about 4% under the measured density in 32 chalcogenide glasses and films.", "g_per_cm3": 5.99}, "thermal_conductivity": {"method": "Calculated by the harmonic theory of Allen and Feldman, in r²SCAN+rVV10 without spin, by our plane-wave PAW DFT code. That relaxed the cell's atoms again at its volume, to 0.003 eV/Å, and found its force constants by perturbation theory, at 300 eV and Γ. They were interpolated to 4×4×4 wavevectors. The long-ranged forces of the Born charges are left out in this cell, where the filled and empty levels at that k-point, which may be a defect's, lie within 0.5 eV, and the levels there are smeared by 0.05 eV. A mode's diffusivity sums its couplings to the others by the heat flux, and we gave that sum's delta function a Gaussian's standard deviation of 0.26 meV, which is four spacings of the lower half of the modes. The modes have Bose–Einstein statistics, and the structure is frozen at every temperature. Anharmonicity, the long free paths of sound waves, any electrons' heat and a film's interfaces are left out.", "known_error": "It usually reads low, and it failed its check on changes. For about 35 chalcogenide glasses and films at room temperature, it gave a median of about 0.75 of the measured value, and 0.6 to 1.15 for eight in ten. Most bulk selenides read about 0.7, as did Ge₂Sb₂Te₅, the best-measured film, while one laboratory's films and two Te-rich glasses mostly read high. It followed the changes among bulk Ge–Ga–Se glasses, but among like tellurides it did worse than assuming none. Other temperatures are unchecked, and many such glasses soften or crystallise below 600 K.", "at_300_k_w_per_m_k": 0.163, "along_x_y_and_z_at_300_k_w_per_m_k": [0.167, 0.143, 0.178], "by_temperature_w_per_m_k": {"100 K": 0.152, "150 K": 0.159, "200 K": 0.161, "250 K": 0.162, "300 K": 0.163, "400 K": 0.164, "500 K": 0.164, "600 K": 0.164}}, "notes_on_the_results": {"remarks": ["4 of the 6 melts showed Bragg peaks at first, and ended amorphous only when cooled again, faster."]}, "run_times": ["r²SCAN+rVV10 relaxation, perturbation theory and Allen–Feldman sums in our DFT code (100 atoms): 3,028 s on 16 vCPUs (AMD EPYC)."]}